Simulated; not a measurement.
{"guest": "F", "face": "TaSi₂(10-12)", "about": "F on the face and between the atoms under it. That bears on whether it gathers at the face of a growing film of TaSi2, or is buried in it. The face was cut from the crystal with a = 4.80, c = 6.59 Å, with Si outermost.", "coverage": "5 F atoms in the cell, or 4.9 on each nm². One goes under the face while the others stay on their sites.", "method": "Plane-wave PAW DFT in VASP 6.6.1, with its usual datasets at 450 eV. rev-vdW-DF2 made the structures, from the proposals of the learned potential PET-MAD. RPBE, BEEF-vdW and r²SCAN+rVV10 are single points on those, with all lengths scaled to each one's own lattice. The face is an ideal one, in a small cell with no other defect, and energies are electronic unless they say otherwise. The slab is Ta24Si52, 10.2 Å thick with its lowest 24 atoms held, in a cell of 1.02 nm² by 23.9 Å. Its k-mesh is 2×2 shifted for structures and 4×3 shifted for energies, which are extrapolated from a Gaussian smearing of 0.2 eV, and have a dipole correction. The slab's runs have no spin, and each state was tested for a magnet from one start in rev-vdW-DF2. As the clean slab relaxed, an atom moved by 0.37 Å from the ideal cut. Against rev-vdW-DF2's, lengths are +0.6% in RPBE, +0.0% in BEEF-vdW, -0.5% in r²SCAN+rVV10. A depth is measured from the surface that a ball of radius 4 Å traces as it rolls over the film's nuclei. An atom is on the face where that is negative, shallow down to 2.15 Å, and deep from there to 4.3 Å.", "search": "PET-MAD relaxed 64 layers on the lone atom's sites, and DFT 3 of them. The layer is the lowest whose atoms all stay apart and on the face. The atom that goes under is PET-MAD's most weakly bound, among those whose removal moves no other by over 0.9 Å, if there are any. PET-MAD relaxed 480 starts of that atom, on the face and under it, and found 109 minima that leave the other atoms on their sites. DFT relaxed the lowest few of each zone, and also started in up to three shallow holes where PET-MAD has no minimum. A zone's state is the lowest that ended there. Any structure in which whole planes of the film had slid was set aside, even if lower, since these values are for the unfaulted film. PET-MAD then tried 96 bands between near minima, and 48 pushes of the atom. A top is the highest saddle that DFT converged on the lowest route that was found between two states, and was followed down on both sides. A route may begin at any site on the face whose depth is less than −0.8 Å, since moves along the face are taken to be easier. A lower state or route may exist, and a hop this near the face needn't have the bulk's barrier. Last, as a test, each buried state with a film atom over 0.6 Å off its clean site was shaken at random, by about 0.08 Å an atom, and relaxed again. One such shake can miss an unstable state.", "known_errors": ["Our check against measurements, mostly quoted ones, had only lone atoms in pure metals, with no halogen and only two on a lattice site. It added the interstitials' zero-point energies. For the deepest H's energy against the enthalpy of solution in the bulk, in 14 cases (H), rev-vdW-DF2 was off by a mean 0.11 eV (24% of their mean size), and by 21% in the changes between them, which met our mark. The first figure is 42% in RPBE, 52% in BEEF-vdW and 23% in r²SCAN+rVV10. For the face's state against the deepest, beside the enthalpy of segregation, in 15 cases (C, S, Si and H), rev-vdW-DF2 was off by a mean 0.29 eV (23% of their mean size), and by 56% in the changes between them, which missed our mark. The first figure is 25% in RPBE, 25% in BEEF-vdW and 30% in r²SCAN+rVV10. Those on a lattice site were off by 0.70 eV (50%) and 0.75 eV (79%), against measurements that we had marked beforehand as weak.", "For the barriers against measured ones, most of which are of diffusion in the bulk and were set beside the inner hop's, in 15 cases (C, H, N and O), rev-vdW-DF2 was off by a mean 0.24 eV (18% of their mean size), and by 34% in the changes between them, which missed our mark. The first figure is 17% in RPBE, 19% in BEEF-vdW and 19% in r²SCAN+rVV10.", "In random samples, the differences between a case's states and tops moved by a mean 0.01 eV (1% of their mean size) and at most 0.10 eV, in 174 cases, with two more k-points each way in rev-vdW-DF2. Lone atoms' formation energies then moved by a mean 0.01 eV (1% of their mean size) and at most 0.14 eV, in 171 cases. The Bader charges' grid wasn't tested.", "Our DFT code, a second code with its own datasets, differed on the energies between states and tops by a mean 0.02 eV (1% of their mean size) and at most 0.14 eV, in 122 cases, and in r²SCAN+rVV10 by a mean 0.02 eV (1% of their mean size) and at most 0.15 eV, in 122 cases. It didn't repeat the formation energies.", "On lattice sites, a larger slab moved those differences in rev-vdW-DF2 by a mean 0.11 eV (13% of their mean size) and at most 0.53 eV, in 18 cases, and the formation energies by a mean 0.09 eV (5% of their mean size) and at most 0.59 eV, in 20 cases.", "Between the atoms, a larger slab moved those differences in rev-vdW-DF2 by a mean 0.08 eV (4% of their mean size) and at most 0.37 eV, in 9 cases, and the formation energies by a mean 0.05 eV (4% of their mean size) and at most 0.20 eV, in 9 cases.", "With three times the starts, on the same potential, 1 of 119 states and 1 of 15 tops were new or over 0.05 eV lower."], "states": {"on the face": {"mean_formation_energy_eV": {"from": "HF less ½ H2, in the gas", "rev-vdW-DF2": -1.25, "RPBE": -1.04, "BEEF-vdW": -1.23, "r²SCAN+rVV10": -1.37, "range": "0.33 eV, 27% of their mean size", "signs": "agree"}, "in_rev-vdW-DF2": {"depth_Å": -1.64, "height_over_the_clean_face's_outermost_atoms_Å": 1.71, "nearest_neighbours_Å": {"Si": [1.64]}, "nearest_other_guest_Å": 3.89, "bader_charge_e": -0.84, "largest_move_of_a_film_atom_Å": 0.43, "strain_energy_of_the_film_without_its_guests_on_the_structures_mesh_eV": 0.71, "wavenumbers_cm-1": "16i 119 605", "it_and_its_neighbours_Å": "F 0.00 0.00 1.71; Si -0.07 -0.43 0.14; F 4.77 0.00 1.71; F 1.31 -3.61 1.08; F -3.21 3.61 1.22; F -3.48 -3.63 1.07"}}, "shallow": {"energy_over_that_on_the_face_eV": {"rev-vdW-DF2": 3.32, "RPBE": 3.63, "BEEF-vdW": 3.57, "r²SCAN+rVV10": 3.48, "range": "0.31 eV, 9% of their mean size", "signs": "agree"}, "in_rev-vdW-DF2": {"depth_Å": 1.65, "height_over_the_clean_face's_outermost_atoms_Å": -2.01, "nearest_neighbours_Å": {"Si": [1.84], "Ta": [2.26]}, "nearest_other_guest_Å": 4.41, "bader_charge_e": -0.91, "largest_move_of_a_film_atom_Å": 1.24, "strain_energy_of_the_film_without_its_guests_on_the_structures_mesh_eV": 2.19, "wavenumbers_cm-1": "243 271 367", "it_and_its_neighbours_Å": "F 0.00 0.00 -2.01; Si 0.10 -0.08 -0.18; Ta 0.05 1.84 -3.32; F -2.48 1.50 1.72; F 3.81 -2.16 1.10; F -0.72 5.11 1.25; F -0.52 -2.64 1.49"}}, "deep": {"energy_over_that_on_the_face_eV": {"rev-vdW-DF2": 3.63, "RPBE": 3.95, "BEEF-vdW": 3.88, "r²SCAN+rVV10": 3.74, "range": "0.32 eV, 8% of their mean size", "signs": "agree"}, "in_rev-vdW-DF2": {"depth_Å": 2.38, "height_over_the_clean_face's_outermost_atoms_Å": -3.56, "nearest_neighbours_Å": {"Si": [1.78]}, "nearest_other_guest_Å": 5.31, "bader_charge_e": -0.94, "largest_move_of_a_film_atom_Å": 1.33, "strain_energy_of_the_film_without_its_guests_on_the_structures_mesh_eV": 2.6, "wavenumbers_cm-1": "200 284 390", "it_and_its_neighbours_Å": "F 0.00 0.00 -3.56; Si 0.01 -0.19 -5.33; F -3.05 -2.93 1.90; F 3.71 4.21 1.10; F -1.21 1.10 1.50; F -1.11 4.23 1.06"}}}, "barriers": {"rates": "By transition-state theory for one atom, at kT/h over the highest in free energy of the top and the two states, with no tunnelling or count of equivalent paths. Only that atom vibrates, harmonically and as in rev-vdW-DF2, with modes under 50 cm⁻¹ raised to that. At a top it has the two modes across its own motion.", "°C": [200, 300, 400], "from the face to the shallow state": {"route": "PET-MAD's route has 1 saddle. DFT tried the tops of 2 routes.", "inward": {"barrier_eV": {"rev-vdW-DF2": 3.66, "RPBE": 3.91, "BEEF-vdW": 3.87, "r²SCAN+rVV10": 3.82, "range": "0.25 eV, 7% of their mean size"}, "rev-vdW-DF2_zero_point_change_to_the_top_eV": 0.0, "rev-vdW-DF2_prefactor_at_300_°C_per_s": "8.7e+11", "log10_rate_constant_per_s": {"rev-vdW-DF2": [-27.0, -20.2, -15.4], "RPBE": [-29.7, -22.4, -17.3], "BEEF-vdW": [-29.3, -22.1, -17.0], "r²SCAN+rVV10": [-28.7, -21.6, -16.6], "range": [2.7, 2.2, 1.9]}}, "outward": {"barrier_eV": {"rev-vdW-DF2": 0.33, "RPBE": 0.28, "BEEF-vdW": 0.3, "r²SCAN+rVV10": 0.34, "range": "0.06 eV, 19% of their mean size"}, "rev-vdW-DF2_zero_point_change_to_the_top_eV": -0.01, "rev-vdW-DF2_prefactor_at_300_°C_per_s": "4.9e+12", "log10_rate_constant_per_s": {"rev-vdW-DF2": [9.2, 9.8, 10.3], "RPBE": [9.8, 10.3, 10.7], "BEEF-vdW": [9.5, 10.1, 10.5], "r²SCAN+rVV10": [9.2, 9.8, 10.3], "range": [0.6, 0.5, 0.4]}}, "top_in_rev-vdW-DF2": {"depth_Å": 0.8, "height_over_the_clean_face's_outermost_atoms_Å": -1.45, "nearest_neighbours_Å": {"Si": [1.72], "Ta": [2.14]}, "nearest_other_guest_Å": 4.09, "bader_charge_e": -0.94, "largest_move_of_a_film_atom_Å": 1.28, "strain_energy_of_the_film_without_its_guests_on_the_structures_mesh_eV": 2.78, "wavenumbers_cm-1": "250 484", "it_and_its_neighbours_Å": "F 0.00 0.00 -1.45; Si 0.13 -1.13 -0.15; Ta -0.02 1.01 -3.34; F -2.54 0.67 1.69; F 3.75 -3.01 1.11; F -1.48 4.53 1.59; F -0.51 -3.48 1.60"}, "minima_on_its_two_sides_in_rev-vdW-DF2": {"outer": {"is": "on the face", "depth_Å": -1.66, "eV_against_the_top_on_the_structures_mesh": -3.17}, "inner": {"is": "shallow", "depth_Å": 1.65, "eV_against_the_top_on_the_structures_mesh": -0.31}}}, "from the shallow state to the deep state": {"route": "PET-MAD's route has 12 saddles, of which DFT tried the highest 4. DFT tried the tops of 3 routes.", "inward": {"no_single_barrier_or_rate": "In rev-vdW-DF2 on the structures' mesh, the route passes a minimum 2.93 eV under this state, at a depth of -1.9 Å, from which it has to climb 3.87 eV. That minimum would hold the atom, and the top's height wouldn't give the time that this way takes.", "top_over_this_state_eV": {"rev-vdW-DF2": 0.95, "RPBE": 1.04, "BEEF-vdW": 1.02, "r²SCAN+rVV10": 1.13, "range": "0.18 eV, 17% of their mean size"}}, "outward": {"no_single_barrier_or_rate": "In rev-vdW-DF2 on the structures' mesh, the route passes a minimum 3.25 eV under this state, at a depth of -1.9 Å, from which it has to climb 3.23 eV. That minimum would hold the atom, and the top's height wouldn't give the time that this way takes.", "top_over_this_state_eV": {"rev-vdW-DF2": 0.64, "RPBE": 0.72, "BEEF-vdW": 0.7, "r²SCAN+rVV10": 0.88, "range": "0.24 eV, 33% of their mean size"}}, "top_in_rev-vdW-DF2": {"depth_Å": 1.99, "height_over_the_clean_face's_outermost_atoms_Å": -2.48, "nearest_neighbours_Å": {"Ta": [2.24, 2.25], "Si": [2.59, 2.61, 2.65]}, "nearest_other_guest_Å": 5.31, "bader_charge_e": -0.79, "largest_move_of_a_film_atom_Å": 2.45, "strain_energy_of_the_film_without_its_guests_on_the_structures_mesh_eV": 3.94, "wavenumbers_cm-1": "268 285", "it_and_its_neighbours_Å": "F 0.00 0.00 -2.48; Ta 0.40 -2.07 -3.25; Ta -1.88 -0.83 -1.59; Si -2.01 1.41 -3.31; Si -0.05 0.76 0.01; Si 0.40 0.00 -5.11; F -1.90 -2.65 1.71; F 4.17 4.48 1.08; F -2.75 0.15 2.06; F -0.66 4.46 1.07"}, "minima_on_its_two_sides_in_rev-vdW-DF2": {"outer": {"is": "with one of the film's atoms moved by over 1.5 Å", "depth_Å": 1.19, "eV_against_the_top_on_the_structures_mesh": -0.28}, "inner": {"is": "with one of the film's atoms moved by over 1.5 Å", "depth_Å": 1.68, "eV_against_the_top_on_the_structures_mesh": -0.39}}}}, "doubts": ["Some of these results are doubtful; see the notes after them."], "notes_on_the_results": {"doubts": ["The shallow state has one of the film's atoms 1.3 Å off its site, so its energy includes that rearrangement.", "The deep state has one of the film's atoms 1.2 Å off its site, so its energy includes that rearrangement.", "The top before the deep state isn't on PET-MAD's lowest route, which gave none in DFT, so it may be too high. The path has a hump, at which no saddle was found.", "The top before the deep state may be too high, as another route couldn't be settled in DFT. The search hadn't ended after 170 DFT calculations.", "The top before the deep state is mainly a motion of other atoms than the one that goes in, so its prefactors are rough."]}, "run_times": ["rev-vdW-DF2 single points on a crystal at several volumes in VASP (9 atoms): 716 s on 16 vCPUs (AMD EPYC).", "RPBE single points on a crystal at several volumes in VASP (9 atoms): 119 s on 16 vCPUs (AMD EPYC).", "BEEF-vdW single points on a crystal at several volumes in VASP (9 atoms): 758 s on 16 vCPUs (AMD EPYC).", "r²SCAN+rVV10 single points on a crystal at several volumes in VASP (9 atoms): 454 s on 16 vCPUs (AMD EPYC).", "a search with the learned potential PET-MAD, 9 runs (76 to 81 atoms): 30 to 5,116 s each on 16 vCPUs (AMD EPYC, Intel Xeon).", "rev-vdW-DF2 relaxation of a slab in VASP, with the learned potential PET-MAD choosing the steps, 30 runs (76 to 81 atoms): 329 to 2,221 s each on 16 vCPUs (AMD EPYC, Intel Xeon).", "rev-vdW-DF2 single point on a slab in VASP, with Bader's charges by critic2, 7 runs (76 to 81 atoms): 523 to 986 s each on 16 vCPUs (AMD EPYC, Intel Xeon).", "RPBE, BEEF-vdW and r²SCAN+rVV10 single points on a slab in VASP, 6 runs (76 to 81 atoms): 2,174 to 2,903 s each on 16 vCPUs (AMD EPYC, Intel Xeon).", "rev-vdW-DF2 test for spin in VASP (76 atoms): 762 s on 16 vCPUs (Intel Xeon).", "rev-vdW-DF2 test for spin, force constants of a guest, and single point without it in VASP, 5 runs (81 atoms): 1,417 to 5,764 s each on 16 vCPUs (AMD EPYC, Intel Xeon).", "rev-vdW-DF2 search for a saddle in VASP, with the learned potential PET-MAD choosing the steps, 11 runs (81 atoms): 567 to 2,064 s each on 16 vCPUs (AMD EPYC, Intel Xeon).", "rev-vdW-DF2 relaxations from a saddle's two sides in VASP, with the learned potential PET-MAD choosing the steps, 4 runs (81 atoms): 1,282 to 3,204 s each on 16 vCPUs (AMD EPYC).", "rev-vdW-DF2 band between two minima in VASP, with the learned potential PET-MAD choosing the steps, 2 runs (81 atoms): 11,794 to 13,052 s each on 32 vCPUs (AMD EPYC).", "rev-vdW-DF2 relaxation of a molecule, and its single points in four functionals, in VASP, 2 runs (2 atoms): 132 to 278 s each on 16 vCPUs (AMD EPYC, Intel Xeon)."]}